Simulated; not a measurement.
{"formula": "Ca2Ag5Zn12", "space_group": "R-3m", "property": "optical response and colour of a metal", "method": {"name": "r²SCAN", "program": "dft", "known_error": "In our tests on 21 metals, its reflectance near 633 nm missed the measured one by 4 percentage points in the median, but by 19 to 28 in copper, TiN and AuAl₂, and in an earlier test by 38 in VN."}, "notes": ["The spectrum is that of independent particles, without local fields or spin–orbit coupling. The free electrons' damping isn't calculated, but taken as 0.1 eV. The transitions between bands are smeared by 0.1 eV, and their lifetimes, which would smooth peaks and dips, are left out.", "A reflectance is a flat surface's at normal incidence, and the colour is that of its mirror reflection in daylight. They and ε are means over polarisations. The film is free-standing and has that mean ε, and the sunlight is AM1.5G. The sphere is far smaller than the wavelength, and a value for a range is a mean over photon energy.", "r²SCAN puts the filled d bands of Ag too high, so any transitions from them begin too low, in a true metal by some tenths of an eV.", "The lowest plasmon is taken as the first energy at which ε₁ rises through zero with an ε₂ under 2, or under 5 if that zero is sharp. The strongest peak of energy loss can lie far higher. Over 8 eV ε₁ often grazes zero, so the plasmon can be many eV wide, and another zero could have counted. Its energy hasn't been tested against measurement."], "values": {"unscreened_plasma_energy_of_free_electrons_eV": 4.8, "least_unscreened_plasma_energy_over_polarisations_eV": 4.61, "polarisation_of_plasmon_and_onset": "along c", "lowest_plasmon_eV": 10.08, "interband_onset_eV": null, "reflectance_percent": {"450 nm": 67, "550 nm": 73, "633 nm": 78, "650 nm": 79}, "permittivity_at_633_nm": {"ε1": -18, "ε2": 13}, "interband_ε2": {"0.5 eV": 148, "0.75 eV": 101, "1 eV": 60, "1.25 eV": 40, "1.5 eV": 22, "2 eV": 13, "3 eV": 7.4, "5 eV": 4.3}, "plasmonic_quality_−ε1/ε2_at_633_nm": 1.4, "colour_CIELAB": {"L*": 89, "a*": 1, "b*": 4, "C*": 4}, "sunlight_absorbed_by_an_opaque_piece_percent": 22, "daylight_through_a_10_nm_film_percent": 28, "width_of_hyperbolic_range_eV": 0.0, "absorption_of_a_small_sphere_in_water_um2_per_um3": {"400 to 700 nm": 17, "700 to 1350 nm": 2.2}, "mean_interband_ε2_from_800_to_2500_nm": 69}, "structure": {"cell": {"a": 9.185, "c": 13.248}, "sites": [["Ca", "6c", 0, 0, 0.3404], ["Ag", "6c", 0, 0, 0.1025], ["Ag", "9d", 0.5, 0, 0.5], ["Zn", "18f", 0.2999, 0, 0], ["Zn", "18h", 0.1612, 0.8388, 0.4881]], "relaxed_in": "r²SCAN", "starting_structure": "a calculated one from the Alexandria database"}, "ground_state": {"method": "r²SCAN", "program": "dft", "energy_above_hull_meV_per_atom": 36, "magnetic_order": "none"}, "notes_on_the_results": {"notes": ["The free electrons' plasma energy is 4.80 eV (4.6 across c and 5.2 along c). The plasmon is given for light polarised along c, where the crystal conducts best. With the transitions between bands, the lowest plasmon lies at 10.08 eV, where that polarisation's ε₁ rises through zero and ε₂, with the free electrons' part, is 1.2.", "For light polarised along c, the ε₂ of the transitions between bands is already over 1 at 0.3 eV, the lowest energy that is looked at, so no onset is given. A clear window, in which it stays under 1 just above the plasmon, is looked for only where the plasmon lies under 5 eV.", "At 633 nm, depending on the polarisation, it reflects 77% across c and 80% along c, a contrast of 2 points by the unrounded values.", "The absorption of a small sphere of it in water has no strong, clear peak between 0.5 and 5 eV, but rises to 125 μm² per μm³ by 5 eV. The sphere's plasmon needs ε₁ near −3.5 and a small ε₂."]}, "run_times": {"this_property": ["r²SCAN single point with independent-particle optics (19 atoms, 200 k-points, 238 bands, k·p interpolation between the k-points): 5.7 min on 4 vCPUs (Intel Xeon)."]}}